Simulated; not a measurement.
{"formula": "La2NiPtN", "space_group": "P4/mmm", "property": "relaxed structure and formation energy", "method": {"name": "r²SCAN", "program": "our DFT code", "known_error": "On magnetic metals in our tests, it missed measured formation enthalpies by 0.08 eV per atom and volumes by 2% on average. Its competing phases and elements may have used any of our builds. Put on one zero, their energies agreed within 0.13 meV per atom in nine of ten, but about one magnetic run in fifty ended in another state."}, "notes": ["A learned potential took the relaxation's first steps, and DFT finished it. No distortion of lower symmetry was looked for, except any that an order of spins or orbitals brings, so the crystal may be unstable against one.", "The values with spin–orbit coupling rest on a further run, with no atom moved and the spins started along c. All the others leave it out. In our tests on six compounds, our DFT code and VASP differed by 0.01 eV per atom on average in the coupling's effect on the formation energy.", "The hull is built from a list of measured and predicted phases of these elements, in the same method. Most of those were relaxed by a learned potential and then loosely by DFT, which in a few left the potential's cell as it was.", "In our tests the cohesive energies of 22 transition metals missed by 0.4 eV per atom on average, and a compound carries its elements' errors in proportion.", "The states at the Fermi level are averaged over about 0.1 eV.", "Our list of phases has no other structure of this formula, so none was compared."], "caution": "Some of these results are doubtful; see the notes after them.", "values": {"formation_energy_eV_per_atom": -1.027, "energy_above_hull_meV_per_atom": 112, "cohesive_energy_eV_per_atom": 5.62, "band_gap_eV": 0.0, "states_at_fermi_level_per_eV_per_atom": 0.64, "unenhanced_sommerfeld_coefficient_mJ_per_K2_per_mol_of_atoms": 1.5, "density_g_per_cm3": 9.2, "volume_Å3_per_atom": 19.7, "magnetic_order": "ferromagnetic", "kind_of_order_is_decided_in_this_method": false, "net_moment_μB_per_formula_unit": 0.48, "formation_energy_with_spin_orbit_eV_per_atom": -1.008, "band_gap_with_spin_orbit_eV": 0.0, "states_at_fermi_level_with_spin_orbit_per_eV_per_atom": 0.65, "dimensions_of_bonding": 3, "is_polar": false, "nearest_neighbours_Å": {"Ni–N": 1.83, "La–N": 2.59, "La–Pt": 3.17}, "neighbours": {"La": "2 N at 2.59 Å (180° apart), 4 Ni at 3.17 Å, 4 Pt at 3.17 Å and 6 La (4 at 3.66 and 2 at 3.67 Å)", "Ni": "2 N at 1.83 Å (180° apart) and 8 La at 3.17 Å", "Pt": "8 La at 3.17 Å [cube]", "N": "2 Ni at 1.83 Å (180° apart) and 4 La at 2.59 Å [NNi₂La₄ octahedron]"}, "shortest_distances_of_other_pairs_Å": {"Ni–Pt": 3.66, "Ni–Ni": 3.67, "Pt–Pt": 3.67}, "lowest_mixture_of_other_formulas": [{"formula": "La2NiN2", "space_group": "I4/mmm", "share_of_atoms": 0.5, "formation_energy_eV_per_atom": -1.252, "structure_is_from": "Alexandria"}, {"formula": "LaPt", "space_group": "Cmcm", "share_of_atoms": 0.35, "formation_energy_eV_per_atom": -1.273, "structure_is_from": "the Materials Project"}, {"formula": "LaNi4Pt", "space_group": "Cmmm", "share_of_atoms": 0.15, "formation_energy_eV_per_atom": -0.446, "structure_is_from": "the Materials Project"}], "energy_above_that_mixture_meV_per_atom": 112}, "structure": {"cell": {"a": 5.183, "c": 3.667}, "sites": [["La", "2e", 0, 0.5, 0.5], ["Ni", "1a", 0, 0, 0], ["Pt", "1c", 0.5, 0.5, 0], ["N", "1b", 0, 0, 0.5]], "relaxed_in": "r²SCAN", "before_relaxation": {"source": "a calculated one from the Alexandria database", "space_group": "P4/mmm", "cell": {"a": 5.156, "c": 3.704}, "sites": [["La", "2e", 0, 0.5, 0.5], ["Ni", "1a", 0, 0, 0], ["Pt", "1c", 0.5, 0.5, 0], ["N", "1b", 0, 0, 0.5]]}}, "notes_on_the_results": {"notes": ["The formation energy is relative to double hcp La, ferromagnetic fcc Ni, fcc Pt and N₂ molecules.", "The magnetic order is undecided, since the lowest states are too close to rank with confidence. DFT often gives a metal weak moments that the real one lacks, so this one's may not be real."]}, "run_times": {"relaxation_and_ground_state": ["The learned potential PET-OMat, first guess at the structure, which DFT may not use (5 atoms): 7 s on 4 vCPUs (AMD EPYC).", "Our DFT code, r²SCAN single point, 10 runs: from 9 s (5 atoms, 320 k-points, light settings) to 39 s (10 atoms, 160 k-points, spin-polarised, light settings) on 4 vCPUs (Intel Xeon), summing to 3.7 min.", "Our DFT code, r²SCAN single point (10 atoms, 448 k-points, spin-polarised): 31 s on 16 vCPUs (Intel Xeon).", "Our DFT code, r²SCAN relaxation (5 atoms, 350 k-points, spin-polarised, 6 steps): 36 s on 4 vCPUs (Intel Xeon).", "Our DFT code, r²SCAN single point, 3 runs (10 atoms, 192 k-points, spin-polarised, light settings): 50 s to 2.5 min each on 4 vCPUs (Intel Xeon), summing to 5.1 min.", "Our DFT code, r²SCAN single point, 2 runs (20 atoms, spin-polarised, light settings): 50 s (100 k-points) and 75 s (128 k-points) on 16 vCPUs (Intel Xeon).", "Our DFT code, r²SCAN single point with band energies (5 atoms, 896 k-points, bands at 213 k-points, spin-polarised): 16 s on 16 vCPUs (Intel Xeon).", "Our DFT code, r²SCAN single point with density of states (5 atoms, 250 k-points, 2,000-point k-mesh for the density of states, spin-polarised): 35 s on 4 vCPUs (Intel Xeon).", "Our DFT code, r²SCAN+SOC single point with density of states (5 atoms, 250 k-points, 2,000-point k-mesh for the density of states): 25 s on 16 vCPUs (Intel Xeon).", "Together these used 93 vCPU-minutes."]}}